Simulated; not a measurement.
{"formula": "Cu3AsO4", "space_group": "I-42m", "property": "quasiparticle band gap", "method": {"name": "G₀W₀ from HSE06 with the DFT code's correction for the incomplete basis, without phonons or spin–orbit coupling", "program": "The DFT code, with the basis correction from", "known_error": "In our tests on 40 compounds of Cu, G₀W₀ from HSE06 with the basis correction and the self-energy's diagonal alone missed 27 measured band gaps by 0.2 eV on average (by 5% in the median) and by 0.9 at worst, and was too wide in 20 and too narrow in 7. It lay from 0.15 eV above to 0.96 eV above the 13 measured optical gaps, which excitons can lower, and differed from them by 14% in the median. Spin–orbit coupling was included in 1 of those tests."}, "notes": ["Coordinates of k are in the reciprocal axes of the conventional cell.", "The remaining notes are on the crystal's structure and ground state.", "r²SCAN binds monovalent Cu in oxides too weakly against divalent Cu and the metal, by about 0.1 eV for each Cu atom in our test against measurement. So it makes Cu₂O unstable against CuO and Cu, though the real one is stable.", "r²SCAN puts Cu's and Ag's filled d levels too high, so such a compound's gap is typically 0.8 to 1.5 eV too narrow, and can close."], "structure": {"cell": {"a": 4.576, "c": 9.147}, "sites": [["Cu", "2a", 0, 0, 0], ["Cu", "4d", 0, 0.5, 0.25], ["As", "2b", 0, 0, 0.5], ["O", "8i", 0.2169, 0.2169, 0.3911]], "relaxed_in": "r²SCAN", "starting_structure": "a calculated one from the Open Quantum Materials Database"}, "values": {"band_gap_eV": 1.13, "gap_type": "indirect", "valence_top_at": "near k = (0.56, 0, 0)", "conduction_bottom_at": "Γ", "least_direct_gap_eV": 1.25, "least_direct_gap_at": "Γ", "numerical_error_eV": 0.28, "quasiparticle_weight_at_valence_top": 0.68, "quasiparticle_weight_at_conduction_bottom": 0.78, "gap_between_the_same_states_in_HSE06_eV": 0.43, "gap_between_the_same_states_with_bare_exchange_eV": 10.2}, "ground_state": {"method": "r²SCAN", "program": "dft", "energy_above_hull_meV_per_atom": 157, "band_gap_eV": 0.0, "magnetic_order": "none"}, "notes_on_the_results": {"notes": ["On 256 k-points, with the screening and the empty bands cut off at 100 eV, G₀W₀'s gap is an unconverged 0.45 eV between the final edge states. Extrapolating the mesh, from 128 and 256 points, changes that by +0.03 eV. The DFT code's own correction for the incomplete basis, taken from two further runs on that finer mesh, one without it and one with it and with the program's own choice of bands and screening cutoff, changes it by +0.66 eV. An edge lies between the mesh's points, where the correction is interpolated. The numerical error is about ±0.28 eV, mostly from the basis. The basis's share of that error isn't measured for this crystal, but is taken as 40% of the correction, and at least 0.25 eV.", "The compact d levels of Cu converge very slowly with the basis in GW, so where they form a band edge, the gap rests on the DFT code's correction for that basis, and may be off by a few tenths of an eV.", "As is usual, this G₀W₀ takes only the self-energy's diagonal, and linearises the quasiparticle equation. The weights Z are from the runs without the basis correction.", "The DFT code gives the quasiparticle levels and their correction for the basis, and our own scripts extrapolate them in k-points and interpolate them onto a denser mesh of k-points."]}, "run_times": {"this_property": ["G₀W₀@HSE06 quasiparticle energies with their ground state (8 atoms, 4×4×4 k-mesh, 265 bands, 100 eV screening cutoff): 63 s on 4 vCPUs (Intel Xeon).", "G₀W₀@HSE06 quasiparticle energies with their ground state (8 atoms, 128 k-points, 265 bands, 100 eV screening cutoff): 38 s on 16 vCPUs (AMD EPYC).", "G₀W₀@HSE06 quasiparticle energies with their ground state (8 atoms, 256 k-points, 265 bands, 100 eV screening cutoff): 40 s on 60 vCPUs (Intel Xeon).", "G₀W₀@HSE06 quasiparticle energies without the basis correction, with their ground state (8 atoms, 256 k-points, 265 bands, 100 eV screening cutoff): 5.6 min on 4 vCPUs (Intel Xeon).", "G₀W₀@HSE06 quasiparticle energies with the basis correction, with their ground state (8 atoms, 256 k-points, 195 bands, 100 eV screening cutoff): 4.5 min on 4 vCPUs (Intel Xeon).", "Together these used 95 vCPU-minutes."]}}